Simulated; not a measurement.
{"formula": "CdCN3H6I3", "space_group": "Cc", "property": "Seebeck coefficient against doping and temperature", "of": {"carriers": "electrons"}, "method": {"name": "Boltzmann equation at a constant relaxation time, on r²SCAN's bands with spin–orbit coupling and without rVV10", "program": "The DFT code and BoltzTraP2 26.3.1", "known_error": "In our only tests with gaps over 1 eV in r²SCAN, on three oxides and TiCoSb, whose gaps reach 2.2 eV, it fell short of all 14 measured coefficients, typically by a third. Our checks add no k-points between the lines that a note describes, so a value can occasionally be off by several times what they show, above all where many bands cross near an edge, as in a supercell."}, "notes": ["Each mass is that of one parabolic band with as many electrons and the same conductivity or Seebeck coefficient.", "The values without an axis are for grains of all orientations side by side. In so low a symmetry the axes are the conductivity's principal ones, which are found anew at each doping and temperature.", "While one sign of carrier conducts, the coefficient depends on how the relaxation time changes with energy, and not on its length. The second set of values has scattering in proportion to the density of states, which in doped crystals missed measurements by more, nearly always falling short, and sometimes had the wrong sign.", "Doping only moves the Fermi level in the static crystal's bands, which is crude at 10²¹ per cm³. Phonon drag and polarons are left out, and whether the crystal can be so doped or so heated isn't calculated.", "The remaining notes are on the crystal's structure and ground state.", "The gap in r²SCAN+rVV10 is typically 20 to 30% too narrow, by our tests.", "With spin–orbit coupling a gap in r²SCAN+rVV10 is usually too narrow, so it needn't be nearer the real one than the gap without."], "structure": {"cell": {"a": 8.247, "b": 16.188, "c": 8.092, "beta": 106.2}, "sites": [["Cd", "4a", 0, 0.0463, 0], ["C", "4a", 0.0376, 0.3182, 0.5825], ["N", "4a", 0.0177, 0.355, 0.431], ["N", "4a", 0.0175, 0.3611, 0.7153], ["N", "4a", 0.082, 0.2391, 0.6022], ["H", "4a", 0.0162, 0.331, 0.8244], ["H", "4a", 0.0224, 0.3215, 0.327], ["H", "4a", 0.0939, 0.2109, 0.7161], ["H", "4a", 0.11, 0.2065, 0.5075], ["H", "4a", 0.4624, 0.0825, 0.1946], ["H", "4a", 0.4701, 0.0871, 0.9118], ["I", "4a", 0.0559, 0.2121, 0.0782], ["I", "4a", 0.2828, 0.0477, 0.5056], ["I", "4a", 0.295, 0.4504, 0.1498]], "relaxed_in": "r²SCAN+rVV10", "starting_structure": "a calculated one from the Materials Project"}, "values": {"net_doping_per_cm3": [1e+18, 1e+19, 1e+20, 1e+21], "seebeck_coefficient_microvolt_per_K": {"300 K": [-388, -199, -65, -37], "600 K": [-487, -292, -131, -64], "900 K": [-561, -365, -192, -82]}, "seebeck_coefficient_with_scattering_by_density_of_states_microvolt_per_K": {"300 K": [-338, -153, -27, -17], "600 K": [-423, -228, -59, -7], "900 K": [-477, -280, -98, -4]}, "seebeck_coefficient_by_axis_microvolt_per_K": {"best conducting": {"300 K": [-389, -201, -69, -39], "600 K": [-494, -301, -144, -69], "900 K": [-576, -380, -208, -89]}, "second": {"300 K": [-388, -199, -64, -36], "600 K": [-485, -291, -127, -59], "900 K": [-555, -360, -185, -75]}, "third": {"300 K": [-383, -194, -54, -23], "600 K": [-470, -274, -102, -42], "900 K": [-526, -330, -148, -59]}}, "conductivity_over_relaxation_time_1e18_per_ohm_m_s": {"300 K": [0.065, 0.64, 5.6, 32], "600 K": [0.059, 0.58, 5.1, 31], "900 K": [0.05, 0.5, 4.5, 28]}, "conductivity_over_relaxation_time_by_axis_1e18_per_ohm_m_s": {"best conducting": {"300 K": [0.086, 0.85, 7.6, 57], "600 K": [0.079, 0.79, 7.2, 54], "900 K": [0.072, 0.71, 6.7, 50]}, "second": {"300 K": [0.075, 0.74, 6.5, 33], "600 K": [0.068, 0.67, 5.8, 32], "900 K": [0.057, 0.56, 5.0, 29]}, "third": {"300 K": [0.035, 0.34, 2.6, 5.8], "600 K": [0.029, 0.28, 2.2, 6.0], "900 K": [0.022, 0.21, 1.7, 5.9]}}, "fermi_level_above_the_conduction_band_bottom_eV": {"300 K": [-0.05, 0.02, 0.16, 0.43], "600 K": [-0.16, -0.04, 0.13, 0.42], "900 K": [-0.3, -0.12, 0.09, 0.4]}, "conductivity_mass_in_electron_masses": {"300 K": [0.43, 0.44, 0.51, 0.88], "600 K": [0.48, 0.49, 0.55, 0.92], "900 K": [0.56, 0.57, 0.63, 0.99]}, "seebeck_mass_in_electron_masses": {"300 K": [0.44, 0.44, 0.47, 1.2], "600 K": [0.47, 0.48, 0.55, 1.1], "900 K": [0.56, 0.57, 0.64, 0.96]}, "highest_power_factor_over_relaxation_time_1e10_W_per_m_K2_s": {"300 K": 5.2, "600 K": 14, "900 K": 22}, "doping_at_that_power_factor_per_cm3": {"300 K": 7e+20, "600 K": 7e+20, "900 K": 5e+20}, "seebeck_coefficient_at_that_power_factor_microvolt_per_K": {"300 K": -46, "600 K": -78, "900 K": -111}, "with_a_coefficient_of_at_least_100_microvolt_per_K": {"highest_power_factor_over_relaxation_time_1e10_W_per_m_K2_s": {"300 K": 2.8, "600 K": 10}, "doping_at_that_power_factor_per_cm3": {"300 K": 3e+19, "600 K": 2e+20}, "seebeck_coefficient_at_that_power_factor_microvolt_per_K": {"300 K": -134, "600 K": -101}}, "gap_of_these_bands_eV": 3.04}, "ground_state": {"method": "r²SCAN+rVV10", "program": "dft", "energy_above_hull_meV_per_atom": 14, "magnetic_order": "none"}, "notes_on_the_results": {"notes": ["The bands have a gap of 3.04 eV, against a gap of 3.27 eV without spin–orbit coupling.", "Within 0.3 eV of their bottom, the conduction bands have minima at Γ (one valley).", "The sums count the calculated bands' states within 1.2 eV of the band edges, with BoltzTraP2's limit on the Fermi function's argument (fd._FD_XMAX) set to 60. For the second set, our script finds the mean squared velocity at each energy in bins of 0.005 meV, on up to eight randomly shifted k-meshes.", "BoltzTraP2 interpolated the bands from 503 k-points that symmetry leaves distinct, and misses further points near the edges by about 2 meV. The crystal's lattice planes lie up to 8.1 Å apart, so each k-point near a band edge was put on a line of 16 across the zone, at right angles to those planes. As a check, the sums were repeated with lines of half as many, and with a Fourier series that is smoother from one line to the next, each time with other random shifts. That changes the given tables of Seebeck coefficients and conductivities by 1% or less, with a coefficient's size taken as at least 86 μV/K and at most 500.", "The highest power factor is sought among the dopings of 10¹⁷ to 10²¹ per cm³ that give the coefficient the carriers' own sign, and leave the Fermi level within 0.5 eV of the gap. At 300 and 600 K its coefficient is under 100 μV/K in size, so the carriers' own conduction of heat would leave a poor thermoelectric."]}, "run_times": {"this_property": ["r²SCAN single point (28 atoms, 3×3×3 k-mesh): 30 s on 4 vCPUs (AMD EPYC).", "r²SCAN single point (28 atoms, 80 k-points): 19 s on 16 vCPUs (AMD EPYC).", "r²SCAN single point with band energies, 2 runs (28 atoms, 3×3×3 k-mesh): 18 s (bands at 30 k-points) and 29 s (bands at 75 k-points) on 16 vCPUs (AMD EPYC).", "r²SCAN+SOC single point with band energies, 3 runs (28 atoms, 3×3×3 k-mesh): from 38 s (bands at 27 k-points) to 8.0 min (bands at 120 k-points) on 16 vCPUs, summing to 9.6 min.", "r²SCAN+SOC single point with band energies, 2 runs (28 atoms, 3×3×3 k-mesh, bands at 158 k-points): 5.9 to 7.8 min each on 16 vCPUs (Intel Xeon).", "BoltzTraP2, band interpolation and Boltzmann transport, 3 runs (28 atoms, 22 bands): from 11 s (377 irreducible k-points) to 14 s (503 irreducible k-points) on 4 vCPUs (Intel Xeon), summing to 37 s.", "BoltzTraP2, band interpolation and search for valleys (28 atoms, 22 bands, 193 irreducible k-points): 3 s on 4 vCPUs (AMD EPYC).", "Together these used 6.6 vCPU-hours."]}}